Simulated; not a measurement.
{"property": "binding of a point defect to a dislocation", "host": "AlSb", "host_structure": "zinc-blende", "dislocation": "90° Shockley partial", "burgers_vector": "1/6⟨112⟩, 2.52 Å long", "line": "⟨110⟩", "glide_plane": "{111}", "core": "Al core", "form": "glide set, with the double-period reconstruction", "defect": "Ti in place of Al", "series": ["Substitutes for Al, and its vacancy, at the 90° Shockley partial (Al core; double period) in AlSb, by defect", "Ti in place of Al at the dislocations of AlSb, by dislocation"], "definition": "The defect's energy in the perfect crystal less that at its best place found at the core, each over the same cell without it, so that a positive value means attraction. The defect is defined by the atoms added and removed, and may take any shape. The main value has the Fermi level at the middle of each method's own gap, and on each side the charge that HSE06 makes stable there, among those found. The cores' own bands keep their filling.", "cell": "A periodic cell of 576 atoms, 17.5 Å long along the line, has two straight dislocations of opposite sign, joined by a ribbon of intrinsic stacking fault. Each lies 21 Å from the nearest other, and the cell was strained to cancel its mean stress, except along the line. The two cores are chemically unlike, and can carry opposite charges, which shifts each one's electrostatic potential. One dislocation takes the defect.", "method": "Plane-wave PAW DFT in our DFT code, at 0 K, with no vibrations or spin–orbit coupling. Every run has a cutoff of 330 eV (the middle of its fade, and below the program's default for many elements), with our DFT code's larger frozen core for Sb, and Gaussian smearing of 0.01 eV. r²SCAN relaxed the structures, at its own lattice. The values in HSE06 and a dielectric-dependent r²SCAN hybrid (9.7% exact exchange, which is 1/ε∞ in r²SCAN) are single points on those. Each supercell's energy follows our DFT code's search for lower electronic states, magnetic ones included. The reference is a perfect supercell of 576 atoms with the same length along the line. Forces are under 0.02 eV/Å, at the k-point (¼, ¼, ¼). Charged cells have Kumagai and Oba's correction, with r²SCAN's static permittivity (a mean of 11.6), and the two cells are aligned by the potential at the atoms farthest from the cores. A charge counts only where our own test finds its carriers bound to the defect, and not spread through the cell or along a core. A carrier that only a hybrid's own relaxation would trap is missed.", "search": "At the core the learned potential PET-MAD made 64 relaxations, from unlike sites and from random leaps. At each charge of the main search another learned potential relaxed 44 starts. DFT relaxed 22 structures: the lowest of those and some sites picked for their strain or bonding, and at other charges its own lowest and some with a bond opened, and some for their likeness to the crystal's best. The perfect crystal was searched likewise, with 6 in DFT.", "known_errors": "This kind of calculation missed its small check against measurements. In Si, r²SCAN binds neutral O 44% and neutral B 90% more strongly than measured, and neutral Au 53% more weakly, though measurements average over sites. A weaker check of sites, mostly against images of nitride alloys, passed with 9 of 10: in eight cases in GaN, AlN and diamond (four from one experiment) r²SCAN puts the solute on the observed side of the core, as its size alone would, and in GaN it picks the dislocation that gathers more Al, but not the one that gathers more Mg. Binding energies in other hosts, and the charge levels, are unchecked. In 15 repeats, a cell with 1.8 times the atoms changed r²SCAN's binding by 0.025 eV (3%) on average, and by up to 0.08 eV (20%) for a charged dopant in GaAs. In 5, a longer line changed it by 0.016 eV (1%) on average. In 29 random cases, two searches from different seeds, one twice as wide and neither with exchanges of atoms, gave main values within 0.05 eV in 25. For a vacancy and an interstitial in SiC they differed by 0.6 and 0.7 eV (19 and 66%). In 6 cases the energy at some charge differed by over 0.1 eV, so the other charges and the levels are less sure. On 67 bindings in 14 semiconductors, r²SCAN in VASP differed by 0.024 eV (2%) on average, and at most by 0.18 eV (43%), for Cu in InP. That leaves out five in which VASP ended in another spin state, and those in which it gave no value. In 58 tests of r²SCAN, PBEsol and RPBE on small cells, these settings gave forces within 0.5% of those at 600 eV with the default cores.", "charge": {"at_the_core": 0, "in_the_perfect_crystal": 0}, "binding_energy_eV": {"r²SCAN": 0.41, "HSE06": 0.41, "dielectric-dependent r²SCAN hybrid": 0.42}, "by_charge": {"+2": {"r²SCAN at the core": "4 Sb + 2 Al at 2.66–3.19 Å, 1.0 μB, but not stable while the clean core is neutral, so the core itself may hold these carriers", "r²SCAN in the perfect crystal": "not calculated"}, "+1": {"r²SCAN at the core": "4 Sb at 2.68–2.73 Å, 0.0 μB", "r²SCAN in the perfect crystal": "4 Sb at 2.70 Å, 0.0 μB"}, "0": {"r²SCAN at the core": "4 Sb at 2.72–2.81 Å, 1.0 μB", "r²SCAN in the perfect crystal": "4 Sb at 2.73 Å, 1.0 μB", "binding_eV": {"r²SCAN": 0.41, "HSE06": 0.41}}, "−1": {"r²SCAN at the core": "probably leaves carriers on the other dislocation", "r²SCAN in the perfect crystal": "4 Sb at 2.75 Å, 2.0 μB"}}, "charge_levels": {"about": "Transitions between the charges that count, in eV above the perfect crystal's valence edge, so with no shallow, hydrogen-like ones. HSE06 has only the charges that r²SCAN makes stable, or nearly so, in or near its gap, at the core or in the crystal. The core's are given only within the window in which the clean core stays neutral, as judged by the clean array's bands and by opening a bond to trap two carriers.", "r²SCAN": {"crystal's_gap": 1.52, "in_the_perfect_crystal": {"+1/0": 0.21, "0/−1": 0.82}, "window": [0.31, 0.85], "at_the_core": {"+1/0": 0.36}, "binding_eV_with_the_Fermi_level_at_the_window's_ends": [0.38]}, "HSE06": {"crystal's_gap": 1.79, "in_the_perfect_crystal": {"+1/0": 0.06, "0/−1": 0.9}, "window": [0.37, 1.15], "at_the_core": "none found", "binding_eV_with_the_Fermi_level_at_the_window's_ends": [0.41, 0.16]}}, "by_place": {"about": "r²SCAN's binding at each unlike place that it relaxed, with the charge 0 there and in the perfect crystal.", "columns": ["x from the core's middle (Å)", "y", "the clean site's volume (% over the crystal's)", "nearest atoms", "binding (eV)"], "rows": [[-0.1, -3.3, 5.9, "4 Sb at 2.72–2.81 Å", 0.41], [0.1, -3.2, 4.8, "4 Sb at 2.71–2.85 Å", 0.31], [-3.9, -3.3, 2.8, "4 Sb at 2.72–2.79 Å", 0.27], [-3.2, 0.2, -2.8, "4 Sb at 2.73–2.78 Å", 0.16], [-1.1, 0.3, -2.8, "1 Al + 3 Sb at 2.66–2.78 Å", 0.04], [10.1, -10.6, 0.0, "4 Sb at 2.73–2.74 Å", -0.01, "between the dislocations"], [2.3, 3.5, -5.2, "4 Sb at 2.68–2.77 Å", -0.01]]}, "structures_in_r²SCAN": {"about": "Of the main states. Atoms are given in Å from the guest, with z along the line, and at the core y normal to {111}. The crystal's nearest neighbours are 2.68 Å apart. A Löwdin charge depends on its basis, and suits only a comparison of the two places.", "clean_core": {"period_ang": 8.74, "in_8.74_ang_of_line": {"rings_of_3_4_5_or_7_atoms": {"5": 4, "7": 8}, "atoms_without_their_four_usual_neighbours": {"Al bonded to 1 Al and 3 Sb": 4}}, "shortest_and_longest_bonds_ang": {"Al–Sb": [2.62, 2.8], "Al–Al": [2.6, 2.6]}, "least_and_greatest_bond_angle_deg": [91, 136]}, "at_the_core": {"ang_from_the_core's_middle": 3.3, "side": "away from the extra half-plane (stretched)", "clean_site's_Voronoi_volume_percent_over_the_crystal's": 5.9, "clean_site's_neighbours": {"Sb": 4}, "nearest_atoms": "4 Sb at 2.72–2.81 Å", "ang_off_its_site": 0.12, "host_atoms_that_moved_over_0.3_bonds": 0, "Lowdin_charge_e": 0.87, "moment_added_to_the_cell_muB": 1.0, "guest's_Hirshfeld_moment_muB": 1.09, "atoms": ["Ti 0.00 0.00 0.00", "Sb -0.86 2.54 -0.41", "Sb -2.60 -0.98 0.10", "Sb 1.52 -0.96 -2.13", "Sb 1.54 -1.00 2.13", "Al 0.83 3.54 1.45", "Al 0.31 -0.08 4.34", "Al 0.31 -0.07 -4.38", "Al -2.48 -3.67 0.10", "Al -3.91 -0.12 -2.10", "Al 1.41 -3.66 -2.12", "Al -3.88 -0.09 2.32", "Al 1.43 -3.69 2.22", "Al 4.11 -0.11 -2.09", "Al -0.73 3.62 -2.92", "Al 4.15 -0.15 2.26", "Al -3.30 3.46 0.13", "Sb 0.90 2.52 4.00"]}, "in_the_perfect_crystal": {"nearest_atoms": "4 Sb at 2.73 Å", "ang_off_its_site": 0.0, "host_atoms_that_moved_over_0.3_bonds": 0, "Lowdin_charge_e": 0.86, "moment_added_to_the_cell_muB": 1.0, "guest's_Hirshfeld_moment_muB": 1.0, "relaxation_volume_from_the_cell's_pressure_ang3": 6.2, "atoms": ["Ti 0.00 0.00 0.00", "Sb 1.31 -0.92 -2.22", "Sb -0.03 2.73 0.00", "Sb -2.58 -0.88 0.00", "Sb 1.30 -0.92 2.22", "Al -2.53 -3.57 0.00", "Al 0.00 0.00 -4.37", "Al 2.52 3.57 0.00", "Al 0.00 0.00 4.37", "Al 1.28 -3.59 -2.20", "Al -3.81 0.01 -2.19", "Al 1.28 -3.59 2.20", "Al 3.81 0.00 -2.20", "Al 3.81 0.00 2.20", "Al -1.27 3.60 -2.19", "Al -1.27 3.60 2.20", "Al -3.82 0.01 2.20"]}}, "run_times": ["r²SCAN relaxation of the host alone in the dipole's cell, with a search for lower electronic states, in our DFT code (576 atoms): 659 s on 32 vCPUs (AMD EPYC).", "a search of a defect's sites and shapes, with the learned potential PET-MAD, 2 runs (576 atoms): 166 to 294 s each on 16 vCPUs (AMD EPYC, AMD EPYC 9755).", "r²SCAN relaxation of the defect in the dipole's cell, with a search for lower electronic states, in our DFT code, 22 runs (576 atoms): 68 to 189 s each on one H100.", "relaxations with a learned potential, and not DFT, 7 runs (576 atoms): 3 to 6 s each on one shared H100.", "r²SCAN relaxation of the host after the guest has left, in the dipole's cell, with a search for lower electronic states, in our DFT code (576 atoms): 40 s on one H100.", "HSE06 single point of the defect in the dipole's cell, with a search for lower electronic states, in our DFT code, 4 runs (576 atoms): 93 to 197 s each on one H100.", "HSE06 single point of the host alone in the dipole's cell, with a search for lower electronic states, in our DFT code (576 atoms): 63 s on one H100.", "r²SCAN relaxation of carriers that the clean core traps, in the dipole's cell, with a search for lower electronic states, in our DFT code, 2 runs (576 atoms): 35 to 84 s each on one H100.", "HSE06 single point of carriers that the clean core traps, in the dipole's cell, with a search for lower electronic states, in our DFT code (576 atoms): 69 s on one H100.", "dielectric-dependent r²SCAN hybrid single point of the defect in the dipole's cell, with a search for lower electronic states, in our DFT code (576 atoms): 230 s on one H100.", "dielectric-dependent r²SCAN hybrid single point of the host alone in the dipole's cell, with a search for lower electronic states, in our DFT code (576 atoms): 90 s on one H100.", "r²SCAN relaxation of the host alone in the perfect supercell, with a search for lower electronic states, in our DFT code (576 atoms): 31 s on one H100.", "r²SCAN relaxation of the defect in the perfect supercell, with a search for lower electronic states, in our DFT code, 6 runs (576 atoms): 68 to 118 s each on one H100.", "HSE06 single point of the defect in the perfect supercell, with a search for lower electronic states, in our DFT code, 3 runs (576 atoms): 89 to 673 s each on one H100.", "HSE06 single point of the host alone in the perfect supercell, with a search for lower electronic states, in our DFT code (576 atoms): 67 s on one H100.", "dielectric-dependent r²SCAN hybrid single point of the defect in the perfect supercell, with a search for lower electronic states, in our DFT code (576 atoms): 400 s on one H100.", "dielectric-dependent r²SCAN hybrid single point of the host alone in the perfect supercell, with a search for lower electronic states, in our DFT code (576 atoms): 93 s on one H100."]}